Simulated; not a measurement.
{"material": "amorphous Hf₀.₉P₀.₁O₂.₀₅ on 4H-SiC", "family": "amorphous insulators on GaN and silicon carbide", "design": {"channel": "4H-SiC", "host": "Hf", "guest": "P", "share": 0.1, "nitrogen": 0}, "what": "one periodic stack of amorphous Hf₀.₉P₀.₁O₂.₀₅ and 4H-SiC(0001), with two interfaces", "formula": "Hf32C120H24O86P4Si120", "method": "Quenched from the melt with the learned potential PET-MAD, and partly relaxed in r²SCAN with the channel's inner planes held. The barriers use this stack's line-up, HSE06 edges for the channel, and dielectric-dependent PBE0 edges for the vibrating glass. The channel is two mirrored halves, whose backs are capped with hydrogen and face each other across a gap.", "check_against_measurements": {"summary": "Barriers for holes were compared with 18 photoemission values from three groups, mostly of simple oxides on GaN. A change of insulator within one group's values was 0.63 eV off, against 1.03 eV for predicting no change, but among the metal oxides alone it was hardly better than predicting no change. Barriers for electrons failed the same check (1.6 eV off, no better than no change), and oxynitrides, the interface's own dipole and the other properties are unchecked.", "properties": {"barrier for holes": {"bar": "missed, with an error in a change of 0.63 eV, where 0.5 was allowed and predicting no change gives 1.03", "least_change_taken_as_resolved": "0.65 eV"}}, "failed": {"barrier for electrons": "an error in a change of 1.63 eV, against a bar of 0.50 and 1.60 for predicting no change"}}, "known_limit": "Against 12 measured cases on GaN and SiC, ten of this method's conduction edges were within about 0.8 eV, as often high as low. MgO's was about 3 eV too low, and that of an oxide of Al and Ti 1.5 eV too high. So a change in the barrier for electrons between insulators was no better than predicting none.", "caveats": ["By our own rule, a cell is partly crystallised if its cations' strongest Bragg peak is over half a perfect crystal's. Glassy ones have 0.15 to 0.4 of it, and some lie between.", "The hybrid's gaps of these glasses can miss those of real films by about 2 eV either way. Silica's is 9.9 eV against a measured 8.9 (Afanas'ev and Stesmans, 2000), and MgO's barriers on GaN are 2.3 eV for holes and 0.1 for electrons, against a measured 1.2 and 2.8 (Supardan and colleagues, 2019)."], "against_photoemission": "This very pair wasn't compared. In the check's HfO₂ on 4H-SiC, the insulator's conduction edge over the channel's valence edge is 0.23 eV above one group's measured value, and the barrier for holes is 0.57 eV above one group's measured value. This design may miss by another amount.", "quench_ps": 13.8, "partly_crystallised": false, "strongest_bragg_peak_of_the_cations": 0.273, "barriers_ev": {"electrons": 1.294, "holes": 1.964}, "r2scan_gap_at_one_k_point_ev": 3.039, "largest_force_left_ev_angstrom": 0.113, "structure_from_learned_potential": {"lattice_angstrom": [[9.228, 5.328, 0.0], [-9.228, 5.328, 0.0], [0.0, 0.0, 45.823]], "sites_fractional": [["Si", 0.9948, 0.5009, 0.5981], ["Si", 0.1594, 0.8312, 0.5991], ["Si", 0.9982, 0.9984, 0.5986], ["Si", 0.1625, 0.3333, 0.5985], ["Si", 0.3308, 0.6648, 0.5994], ["Si", 0.3267, 0.1671, 0.5974], ["Si", 0.4919, 0.4973, 0.5965], ["Si", 0.661, 0.8315, 0.5989], ["Si", 0.4951, 0.9986, 0.5988], ["Si", 0.6629, 0.3316, 0.5961], ["Si", 0.8248, 0.6645, 0.5964], ["Si", 0.8249, 0.1611, 0.6], ["C", 0.1644, 0.6663, 0.5854], ["C", 0.328, 0.9988, 0.5855], ["C", 0.1617, 0.1676, 0.584], ["C", 0.3269, 0.4987, 0.5837], ["C", 0.4956, 0.8319, 0.585], ["C", 0.4954, 0.3319, 0.5839], ["C", 0.659, 0.6656, 0.584], ["C", 0.8294, 0.9973, 0.5856], ["C", 0.6623, 0.1638, 0.5843], ["C", 0.83, 0.4993, 0.5836], ["C", 0.9951, 0.8309, 0.584], ["C", 0.9935, 0.3312, 0.5862], ["Si", 0.1666, 0.6668, 0.5436], ["Si", 0.3323, 0.9996, 0.5436], ["Si", 0.1657, 0.167, 0.5431], ["Si", 0.332, 0.4998, 0.5429], ["Si", 0.4992, 0.8329, 0.5435], ["Si", 0.4989, 0.3329, 0.5428], ["Si", 0.6653, 0.6671, 0.5429], ["Si", 0.8325, 0.9995, 0.5438], ["Si", 0.6661, 0.1657, 0.5432], ["Si", 0.8334, 0.5, 0.5427], ["Si", 0.9995, 0.8332, 0.5431], ["Si", 0.9986, 0.3326, 0.5438], ["C", 0.1667, 0.5, 0.5295], ["C", 0.3333, 0.8333, 0.5295], ["C", 0.1667, 1.0, 0.5295], ["C", 0.3333, 0.3333, 0.5295], ["C", 0.5, 0.6667, 0.5295], ["C", 0.5, 0.1667, 0.5295], ["C", 0.6667, 0.5, 0.5295], ["C", 0.8333, 0.8333, 0.5295], ["C", 0.6667, 1.0, 0.5295], ["C", 0.8333, 0.3333, 0.5295], ["C", 0.0, 0.6667, 0.5295], ["C", 0.0, 0.1667, 0.5295], ["Si", 0.1667, 0.5, 0.4881], ["Si", 0.3333, 0.8333, 0.4881], ["Si", 0.1667, 1.0, 0.4881], ["Si", 0.3333, 0.3333, 0.4881], ["Si", 0.5, 0.6667, 0.4881], ["Si", 0.5, 0.1667, 0.4881], ["Si", 0.6667, 0.5, 0.4881], ["Si", 0.8333, 0.8333, 0.4881], ["Si", 0.6667, 1.0, 0.4881], ["Si", 0.8333, 0.3333, 0.4881], ["Si", 0.0, 0.6667, 0.4881], ["Si", 0.0, 0.1667, 0.4881], ["C", 0.1667, 0.6667, 0.4744], ["C", 0.3333, 0.0, 0.4744], ["C", 0.1667, 0.1667, 0.4744], ["C", 0.3333, 0.5, 0.4744], ["C", 0.5, 0.8333, 0.4744], ["C", 0.5, 0.3333, 0.4744], ["C", 0.6667, 0.6667, 0.4744], ["C", 0.8333, 0.0, 0.4744], ["C", 0.6667, 0.1667, 0.4744], ["C", 0.8333, 0.5, 0.4744], ["C", 0.0, 0.8333, 0.4744], ["C", 0.0, 0.3333, 0.4744], ["Si", 0.1667, 0.6667, 0.4332], ["Si", 0.3333, 0.0, 0.4332], ["Si", 0.1667, 0.1667, 0.4332], ["Si", 0.3333, 0.5, 0.4332], ["Si", 0.5, 0.8333, 0.4332], ["Si", 0.5, 0.3333, 0.4332], ["Si", 0.6667, 0.6667, 0.4332], ["Si", 0.8333, 0.0, 0.4332], ["Si", 0.6667, 0.1667, 0.4332], ["Si", 0.8333, 0.5, 0.4332], ["Si", 0.0, 0.8333, 0.4332], ["Si", 0.0, 0.3333, 0.4332], ["C", 1.0, 0.5, 0.4196], ["C", 0.1667, 0.8333, 0.4196], ["C", 0.0, 0.0, 0.4196], ["C", 0.1667, 0.3333, 0.4196], ["C", 0.3333, 0.6667, 0.4196], ["C", 0.3333, 0.1667, 0.4196], ["C", 0.5, 0.5, 0.4196], ["C", 0.6667, 0.8333, 0.4196], ["C", 0.5, 1.0, 0.4196], ["C", 0.6667, 0.3333, 0.4196], ["C", 0.8333, 0.6667, 0.4196], ["C", 0.8333, 0.1667, 0.4196], ["Si", 1.0, 0.5, 0.3783], ["Si", 0.1667, 0.8333, 0.3783], ["Si", 0.0, 0.0, 0.3783], ["Si", 0.1667, 0.3333, 0.3783], ["Si", 0.3333, 0.6667, 0.3783], ["Si", 0.3333, 0.1667, 0.3783], ["Si", 0.5, 0.5, 0.3783], ["Si", 0.6667, 0.8333, 0.3783], ["Si", 0.5, 1.0, 0.3783], ["Si", 0.6667, 0.3333, 0.3783], ["Si", 0.8333, 0.6667, 0.3783], ["Si", 0.8333, 0.1667, 0.3783], ["C", 0.1667, 0.6667, 0.3645], ["C", 0.3333, 0.0, 0.3645], ["C", 0.1667, 0.1667, 0.3645], ["C", 0.3333, 0.5, 0.3645], ["C", 0.5, 0.8333, 0.3645], ["C", 0.5, 0.3333, 0.3645], ["C", 0.6667, 0.6667, 0.3645], ["C", 0.8333, 0.0, 0.3645], ["C", 0.6667, 0.1667, 0.3645], ["C", 0.8333, 0.5, 0.3645], ["C", 0.0, 0.8333, 0.3645], ["C", 0.0, 0.3333, 0.3645], ["H", 0.1667, 0.6667, 0.3411], ["H", 0.3333, 0.0, 0.3411], ["H", 0.1667, 0.1667, 0.3411], ["H", 0.3333, 0.5, 0.3411], ["H", 0.5, 0.8333, 0.3411], ["H", 0.5, 0.3333, 0.3411], ["H", 0.6667, 0.6667, 0.3411], ["H", 0.8333, 0.0, 0.3411], ["H", 0.6667, 0.1667, 0.3411], ["H", 0.8333, 0.5, 0.3411], ["H", 0.0, 0.8333, 0.3411], ["H", 0.0, 0.3333, 0.3411], ["Si", 0.0052, 0.507, 0.0019], ["Si", 0.1714, 0.8404, 0.9995], ["Si", 0.005, 0.0045, 0.9991], ["Si", 0.1682, 0.3326, 0.9986], ["Si", 0.3332, 0.668, 0.9978], ["Si", 0.3435, 0.1733, 0.0018], ["Si", 0.4997, 0.5027, 0.0016], ["Si", 0.6683, 0.84, 0.9988], ["Si", 0.5016, 0.0042, 0.9999], ["Si", 0.6716, 0.3407, 0.0004], ["Si", 0.8318, 0.6699, 0.0002], ["Si", 0.8346, 0.1715, 0.0001], ["C", 0.1718, 0.6736, 0.0134], ["C", 0.3367, 0.003, 0.0146], ["C", 0.1708, 0.1686, 0.0132], ["C", 0.3315, 0.5016, 0.013], ["C", 0.5006, 0.8355, 0.0123], ["C", 0.5066, 0.3401, 0.0151], ["C", 0.667, 0.6729, 0.0136], ["C", 0.8365, 0.0046, 0.0127], ["C", 0.6682, 0.1711, 0.0134], ["C", 0.8363, 0.5058, 0.0142], ["C", 0.0011, 0.8361, 0.0127], ["C", 0.0024, 0.3357, 0.0135], ["Si", 0.1682, 0.6683, 0.0548], ["Si", 0.3339, 0.0, 0.0552], ["Si", 0.167, 0.1669, 0.0547], ["Si", 0.3324, 0.5003, 0.0545], ["Si", 0.4998, 0.8332, 0.0543], ["Si", 0.5014, 0.3344, 0.0556], ["Si", 0.6668, 0.6682, 0.0549], ["Si", 0.8339, 0.0007, 0.0546], ["Si", 0.6667, 0.1674, 0.0549], ["Si", 0.8335, 0.5011, 0.0552], ["Si", 0.0003, 0.8338, 0.0546], ["Si", 0.0005, 0.3333, 0.0548], ["C", 0.1667, 0.5, 0.0686], ["C", 0.3333, 0.8333, 0.0686], ["C", 0.1667, 1.0, 0.0686], ["C", 0.3333, 0.3333, 0.0686], ["C", 0.5, 0.6667, 0.0686], ["C", 0.5, 0.1667, 0.0686], ["C", 0.6667, 0.5, 0.0686], ["C", 0.8333, 0.8333, 0.0686], ["C", 0.6667, 1.0, 0.0686], ["C", 0.8333, 0.3333, 0.0686], ["C", 0.0, 0.6667, 0.0686], ["C", 0.0, 0.1667, 0.0686], ["Si", 0.1667, 0.5, 0.1099], ["Si", 0.3333, 0.8333, 0.1099], ["Si", 0.1667, 1.0, 0.1099], ["Si", 0.3333, 0.3333, 0.1099], ["Si", 0.5, 0.6667, 0.1099], ["Si", 0.5, 0.1667, 0.1099], ["Si", 0.6667, 0.5, 0.1099], ["Si", 0.8333, 0.8333, 0.1099], ["Si", 0.6667, 1.0, 0.1099], ["Si", 0.8333, 0.3333, 0.1099], ["Si", 0.0, 0.6667, 0.1099], ["Si", 0.0, 0.1667, 0.1099], ["C", 0.1667, 0.6667, 0.1237], ["C", 0.3333, 0.0, 0.1237], ["C", 0.1667, 0.1667, 0.1237], ["C", 0.3333, 0.5, 0.1237], ["C", 0.5, 0.8333, 0.1237], ["C", 0.5, 0.3333, 0.1237], ["C", 0.6667, 0.6667, 0.1237], ["C", 0.8333, 0.0, 0.1237], ["C", 0.6667, 0.1667, 0.1237], ["C", 0.8333, 0.5, 0.1237], ["C", 0.0, 0.8333, 0.1237], ["C", 0.0, 0.3333, 0.1237], ["Si", 0.1667, 0.6667, 0.1649], ["Si", 0.3333, 0.0, 0.1649], ["Si", 0.1667, 0.1667, 0.1649], ["Si", 0.3333, 0.5, 0.1649], ["Si", 0.5, 0.8333, 0.1649], ["Si", 0.5, 0.3333, 0.1649], ["Si", 0.6667, 0.6667, 0.1649], ["Si", 0.8333, 0.0, 0.1649], ["Si", 0.6667, 0.1667, 0.1649], ["Si", 0.8333, 0.5, 0.1649], ["Si", 0.0, 0.8333, 0.1649], ["Si", 0.0, 0.3333, 0.1649], ["C", 1.0, 0.5, 0.1785], ["C", 0.1667, 0.8333, 0.1785], ["C", 0.0, 0.0, 0.1785], ["C", 0.1667, 0.3333, 0.1785], ["C", 0.3333, 0.6667, 0.1785], ["C", 0.3333, 0.1667, 0.1785], ["C", 0.5, 0.5, 0.1785], ["C", 0.6667, 0.8333, 0.1785], ["C", 0.5, 1.0, 0.1785], ["C", 0.6667, 0.3333, 0.1785], ["C", 0.8333, 0.6667, 0.1785], ["C", 0.8333, 0.1667, 0.1785], ["Si", 1.0, 0.5, 0.2198], ["Si", 0.1667, 0.8333, 0.2198], ["Si", 0.0, 0.0, 0.2198], ["Si", 0.1667, 0.3333, 0.2198], ["Si", 0.3333, 0.6667, 0.2198], ["Si", 0.3333, 0.1667, 0.2198], ["Si", 0.5, 0.5, 0.2198], ["Si", 0.6667, 0.8333, 0.2198], ["Si", 0.5, 1.0, 0.2198], ["Si", 0.6667, 0.3333, 0.2198], ["Si", 0.8333, 0.6667, 0.2198], ["Si", 0.8333, 0.1667, 0.2198], ["C", 0.1667, 0.6667, 0.2336], ["C", 0.3333, 0.0, 0.2336], ["C", 0.1667, 0.1667, 0.2336], ["C", 0.3333, 0.5, 0.2336], ["C", 0.5, 0.8333, 0.2336], ["C", 0.5, 0.3333, 0.2336], ["C", 0.6667, 0.6667, 0.2336], ["C", 0.8333, 0.0, 0.2336], ["C", 0.6667, 0.1667, 0.2336], ["C", 0.8333, 0.5, 0.2336], ["C", 0.0, 0.8333, 0.2336], ["C", 0.0, 0.3333, 0.2336], ["H", 0.1667, 0.6667, 0.2569], ["H", 0.3333, 0.0, 0.2569], ["H", 0.1667, 0.1667, 0.2569], ["H", 0.3333, 0.5, 0.2569], ["H", 0.5, 0.8333, 0.2569], ["H", 0.5, 0.3333, 0.2569], ["H", 0.6667, 0.6667, 0.2569], ["H", 0.8333, 0.0, 0.2569], ["H", 0.6667, 0.1667, 0.2569], ["H", 0.8333, 0.5, 0.2569], ["H", 0.0, 0.8333, 0.2569], ["H", 0.0, 0.3333, 0.2569], ["O", 0.6641, 0.3336, 0.6315], ["O", 0.6416, 0.2207, 0.7493], ["O", 0.0241, 0.3452, 0.6899], ["Hf", 0.4476, 0.1198, 0.7246], ["O", 0.1281, 0.2306, 0.8818], ["O", 0.5779, 0.3743, 0.85], ["O", 0.1549, 0.243, 0.7421], ["Hf", 0.3174, 0.0262, 0.9388], ["O", 0.457, 0.9492, 0.7404], ["Hf", 0.9274, 0.6411, 0.6625], ["O", 0.9123, 0.9192, 0.7325], ["O", 0.0027, 0.0019, 0.9627], ["Hf", 0.3065, 0.2735, 0.7702], ["Hf", 0.5929, 0.5226, 0.7263], ["O", 0.0076, 0.5091, 0.9665], ["O", 0.7437, 0.6078, 0.7553], ["O", 0.5023, 0.3523, 0.7969], ["Hf", 0.8755, 0.3597, 0.9394], ["O", 0.4333, 0.0213, 0.8056], ["Hf", 0.3155, 0.8971, 0.7757], ["O", 0.1098, 0.8148, 0.7905], ["O", 0.404, 0.1905, 0.6842], ["O", 0.4649, 0.3184, 0.7368], ["Hf", 0.3388, 0.5786, 0.8161], ["O", 0.8579, 0.634, 0.8089], ["Hf", 0.5329, 0.6722, 0.881], ["O", 0.5033, 0.0079, 0.9638], ["O", 0.6783, 0.8595, 0.9621], ["O", 0.6452, 0.8246, 0.6358], ["O", 0.543, 0.1125, 0.8575], ["O", 0.8556, 0.1846, 0.7417], ["Hf", 0.8346, 0.8389, 0.9361], ["O", 0.3381, 0.6882, 0.889], ["Hf", 0.9152, 0.7758, 0.7699], ["O", 0.23, 0.7056, 0.7338], ["O", 0.3759, 0.4905, 0.9114], ["O", 0.6027, 0.879, 0.8962], ["O", 0.5347, 0.4643, 0.6816], ["O", 0.0163, 0.0004, 0.6334], ["O", 0.4482, 0.5724, 0.7368], ["O", 0.5297, 0.3336, 0.9067], ["O", 0.6611, 0.8617, 0.7408], ["O", 0.4996, 0.494, 0.9663], ["O", 0.692, 0.3611, 0.964], ["O", 0.8428, 0.3541, 0.8532], ["P", 0.7558, 0.1965, 0.764], ["Hf", 0.3498, 0.3228, 0.8847], ["Hf", 0.6499, 0.5468, 0.8203], ["O", 0.3005, 0.1549, 0.8585], ["O", 0.0035, 0.9089, 0.8445], ["O", 0.2322, 0.1365, 0.9185], ["P", 0.7699, 0.8745, 0.717], ["O", 0.8668, 0.0265, 0.9187], ["Hf", 0.6457, 0.0083, 0.6632], ["O", 0.6964, 0.7283, 0.6995], ["O", 0.3157, 0.1743, 0.6332], ["O", 0.95, 0.6335, 0.8696], ["O", 0.4133, 0.761, 0.781], ["O", 0.6933, 0.0632, 0.7846], ["O", 0.146, 0.8292, 0.6349], ["O", 0.9873, 0.2008, 0.8254], ["Hf", 0.0996, 0.1165, 0.8417], ["Hf", 0.1452, 0.4948, 0.6625], ["O", 0.8186, 0.8666, 0.7919], ["O", 0.246, 0.8501, 0.8515], ["Hf", 0.6269, 0.4857, 0.9378], ["O", 0.5009, 0.8085, 0.6878], ["O", 0.3267, 0.6614, 0.9619], ["O", 0.9981, 0.5138, 0.6348], ["O", 0.6225, 0.1468, 0.6893], ["Hf", 0.3242, 0.3199, 0.6647], ["O", 0.9768, 0.8237, 0.6798], ["P", 0.1472, 0.7573, 0.7139], ["O", 0.1058, 0.6513, 0.6869], ["P", 0.967, 0.6495, 0.9022], ["O", 0.3218, 0.504, 0.6808], ["O", 0.376, 0.1819, 0.9672], ["O", 0.1853, 0.8629, 0.9639], ["O", 0.2627, 0.4123, 0.792], ["O", 0.1389, 0.5621, 0.8225], ["O", 0.721, 0.203, 0.9124], ["Hf", 0.4335, 0.1853, 0.825], ["O", 0.5121, 0.8038, 0.8392], ["O", 0.8481, 0.3306, 0.7838], ["O", 0.8237, 0.1769, 0.9635], ["O", 0.7874, 0.49, 0.6893], ["O", 0.9671, 0.7855, 0.9128], ["Hf", 0.4414, 0.7527, 0.7319], ["O", 0.3827, 0.4876, 0.853], ["Hf", 0.6207, 0.3197, 0.6719], ["Hf", 0.9627, 0.366, 0.8204], ["O", 0.8071, 0.652, 0.6315], ["O", 0.8032, 0.1407, 0.6355], ["O", 0.2305, 0.1428, 0.8065], ["O", 0.667, 0.6668, 0.9153], ["O", 0.299, 0.0631, 0.7561], ["O", 0.5011, 0.9969, 0.6344], ["O", 0.0463, 0.3676, 0.919], ["Hf", 0.6722, 0.2947, 0.8771], ["O", 0.6754, 0.6688, 0.8548], ["O", 0.0232, 0.7417, 0.7323], ["O", 0.4364, 0.9812, 0.911], ["O", 0.4764, 0.4926, 0.6322], ["O", 0.245, 0.9128, 0.7013], ["Hf", 0.5214, 0.6535, 0.664], ["O", 0.1606, 0.3159, 0.9631], ["O", 0.5477, 0.6377, 0.8004], ["O", 0.3332, 0.6527, 0.6354], ["O", 0.0964, 0.6452, 0.9143], ["O", 0.1697, 0.3464, 0.635], ["O", 0.8264, 0.503, 0.9138], ["Hf", 0.0502, 0.7606, 0.8341], ["Hf", 0.0054, 0.185, 0.7137], ["Hf", 0.6331, 0.8591, 0.7987], ["O", 0.8109, 0.6685, 0.9641], ["Hf", 0.6395, 0.005, 0.9308], ["O", 0.1425, 0.1585, 0.6834], ["Hf", 0.0726, 0.184, 0.9271], ["Hf", 0.2391, 0.5666, 0.924], ["O", 0.8031, 0.9973, 0.6945], ["Hf", 0.4272, 0.8942, 0.8695], ["Hf", 0.1469, 0.9856, 0.6633]]}, "structure_after_r2scan": {"lattice_angstrom": [[9.228, 5.328, 0.0], [-9.228, 5.328, 0.0], [0.0, 0.0, 45.823]], "sites_fractional": [["Si", 0.9955, 0.4992, 0.5981], ["Si", 0.1607, 0.829, 0.5986], ["Si", 0.9996, 0.9964, 0.5987], ["Si", 0.1638, 0.3314, 0.5982], ["Si", 0.3313, 0.663, 0.5992], ["Si", 0.3279, 0.1654, 0.5971], ["Si", 0.4927, 0.4957, 0.5963], ["Si", 0.662, 0.8297, 0.5987], ["Si", 0.4965, 0.9971, 0.5989], ["Si", 0.6639, 0.3306, 0.5962], ["Si", 0.8263, 0.6633, 0.5967], ["Si", 0.8266, 0.1598, 0.5999], ["C", 0.1647, 0.6644, 0.5852], ["C", 0.3293, 0.9974, 0.5854], ["C", 0.1626, 0.1657, 0.5839], ["C", 0.328, 0.4973, 0.5836], ["C", 0.4966, 0.8308, 0.585], ["C", 0.4967, 0.3307, 0.5838], ["C", 0.6606, 0.6641, 0.5842], ["C", 0.8308, 0.9961, 0.5857], ["C", 0.6634, 0.163, 0.5844], ["C", 0.8307, 0.4982, 0.5838], ["C", 0.9958, 0.8293, 0.584], ["C", 0.9946, 0.3299, 0.5862], ["Si", 0.1666, 0.6663, 0.5436], ["Si", 0.3327, 0.9993, 0.5436], ["Si", 0.1658, 0.1667, 0.5431], ["Si", 0.3321, 0.4996, 0.5429], ["Si", 0.4993, 0.8327, 0.5436], ["Si", 0.4991, 0.3327, 0.5428], ["Si", 0.6656, 0.6668, 0.543], ["Si", 0.8328, 0.9991, 0.5438], ["Si", 0.6662, 0.1655, 0.5433], ["Si", 0.8335, 0.4998, 0.5428], ["Si", 0.9994, 0.8327, 0.5432], ["Si", 0.9988, 0.3324, 0.5438], ["C", 0.1667, 0.5, 0.5295], ["C", 0.3333, 0.8333, 0.5295], ["C", 0.1667, 1.0, 0.5295], ["C", 0.3333, 0.3333, 0.5295], ["C", 0.5, 0.6667, 0.5295], ["C", 0.5, 0.1667, 0.5295], ["C", 0.6667, 0.5, 0.5295], ["C", 0.8333, 0.8333, 0.5295], ["C", 0.6667, 1.0, 0.5295], ["C", 0.8333, 0.3333, 0.5295], ["C", 0.0, 0.6667, 0.5295], ["C", 0.0, 0.1667, 0.5295], ["Si", 0.1667, 0.5, 0.4881], ["Si", 0.3333, 0.8333, 0.4881], ["Si", 0.1667, 1.0, 0.4881], ["Si", 0.3333, 0.3333, 0.4881], ["Si", 0.5, 0.6667, 0.4881], ["Si", 0.5, 0.1667, 0.4881], ["Si", 0.6667, 0.5, 0.4881], ["Si", 0.8333, 0.8333, 0.4881], ["Si", 0.6667, 1.0, 0.4881], ["Si", 0.8333, 0.3333, 0.4881], ["Si", 0.0, 0.6667, 0.4881], ["Si", 0.0, 0.1667, 0.4881], ["C", 0.1667, 0.6667, 0.4744], ["C", 0.3333, 0.0, 0.4744], ["C", 0.1667, 0.1667, 0.4744], ["C", 0.3333, 0.5, 0.4744], ["C", 0.5, 0.8333, 0.4744], ["C", 0.5, 0.3333, 0.4744], ["C", 0.6667, 0.6667, 0.4744], ["C", 0.8333, 0.0, 0.4744], ["C", 0.6667, 0.1667, 0.4744], ["C", 0.8333, 0.5, 0.4744], ["C", 0.0, 0.8333, 0.4744], ["C", 0.0, 0.3333, 0.4744], ["Si", 0.1667, 0.6667, 0.4332], ["Si", 0.3333, 0.0, 0.4332], ["Si", 0.1667, 0.1667, 0.4332], ["Si", 0.3333, 0.5, 0.4332], ["Si", 0.5, 0.8333, 0.4332], ["Si", 0.5, 0.3333, 0.4332], ["Si", 0.6667, 0.6667, 0.4332], ["Si", 0.8333, 0.0, 0.4332], ["Si", 0.6667, 0.1667, 0.4332], ["Si", 0.8333, 0.5, 0.4332], ["Si", 0.0, 0.8333, 0.4332], ["Si", 0.0, 0.3333, 0.4332], ["C", 1.0, 0.5, 0.4196], ["C", 0.1667, 0.8333, 0.4196], ["C", 0.0, 0.0, 0.4196], ["C", 0.1667, 0.3333, 0.4196], ["C", 0.3333, 0.6667, 0.4196], ["C", 0.3333, 0.1667, 0.4196], ["C", 0.5, 0.5, 0.4196], ["C", 0.6667, 0.8333, 0.4196], ["C", 0.5, 1.0, 0.4196], ["C", 0.6667, 0.3333, 0.4196], ["C", 0.8333, 0.6667, 0.4196], ["C", 0.8333, 0.1667, 0.4196], ["Si", 1.0, 0.5, 0.3783], ["Si", 0.1667, 0.8333, 0.3783], ["Si", 0.0, 0.0, 0.3783], ["Si", 0.1667, 0.3333, 0.3783], ["Si", 0.3333, 0.6667, 0.3783], ["Si", 0.3333, 0.1667, 0.3783], ["Si", 0.5, 0.5, 0.3783], ["Si", 0.6667, 0.8333, 0.3783], ["Si", 0.5, 1.0, 0.3783], ["Si", 0.6667, 0.3333, 0.3783], ["Si", 0.8333, 0.6667, 0.3783], ["Si", 0.8333, 0.1667, 0.3783], ["C", 0.1667, 0.6667, 0.3645], ["C", 0.3333, 0.0, 0.3645], ["C", 0.1667, 0.1667, 0.3645], ["C", 0.3333, 0.5, 0.3645], ["C", 0.5, 0.8333, 0.3645], ["C", 0.5, 0.3333, 0.3645], ["C", 0.6667, 0.6667, 0.3645], ["C", 0.8333, 0.0, 0.3645], ["C", 0.6667, 0.1667, 0.3645], ["C", 0.8333, 0.5, 0.3645], ["C", 0.0, 0.8333, 0.3645], ["C", 0.0, 0.3333, 0.3645], ["H", 0.1667, 0.6667, 0.3411], ["H", 0.3333, 0.0, 0.3411], ["H", 0.1667, 0.1667, 0.3411], ["H", 0.3333, 0.5, 0.3411], ["H", 0.5, 0.8333, 0.3411], ["H", 0.5, 0.3333, 0.3411], ["H", 0.6667, 0.6667, 0.3411], ["H", 0.8333, 0.0, 0.3411], ["H", 0.6667, 0.1667, 0.3411], ["H", 0.8333, 0.5, 0.3411], ["H", 0.0, 0.8333, 0.3411], ["H", 0.0, 0.3333, 0.3411], ["Si", 0.0061, 0.5049, 0.0018], ["Si", 0.1719, 0.8381, 0.9997], ["Si", 0.0061, 0.0026, 0.9993], ["Si", 0.1696, 0.3309, 0.9987], ["Si", 0.3347, 0.6662, 0.9978], ["Si", 0.3445, 0.1711, 0.0016], ["Si", 0.5012, 0.5005, 0.0012], ["Si", 0.6696, 0.8377, 0.9988], ["Si", 0.5027, 0.0023, 0.0], ["Si", 0.6727, 0.3386, 0.0002], ["Si", 0.8328, 0.6676, 0.0002], ["Si", 0.8358, 0.1694, 0.0003], ["C", 0.1725, 0.6716, 0.0133], ["C", 0.3374, 0.0012, 0.0146], ["C", 0.1721, 0.1671, 0.0132], ["C", 0.3334, 0.5002, 0.0129], ["C", 0.5019, 0.834, 0.0123], ["C", 0.5072, 0.3381, 0.0149], ["C", 0.6679, 0.6708, 0.0135], ["C", 0.8376, 0.0028, 0.0128], ["C", 0.6692, 0.1694, 0.0134], ["C", 0.8373, 0.504, 0.0141], ["C", 0.0018, 0.8341, 0.0128], ["C", 0.0036, 0.3343, 0.0136], ["Si", 0.1683, 0.668, 0.0547], ["Si", 0.3339, 0.9997, 0.0552], ["Si", 0.1673, 0.1665, 0.0547], ["Si", 0.3327, 0.4999, 0.0544], ["Si", 0.5, 0.8328, 0.0543], ["Si", 0.5015, 0.3341, 0.0554], ["Si", 0.6667, 0.6678, 0.0548], ["Si", 0.834, 0.0003, 0.0545], ["Si", 0.6668, 0.1673, 0.0548], ["Si", 0.8336, 0.5007, 0.0551], ["Si", 0.0003, 0.8333, 0.0545], ["Si", 0.0007, 0.333, 0.0548], ["C", 0.1667, 0.5, 0.0686], ["C", 0.3333, 0.8333, 0.0686], ["C", 0.1667, 1.0, 0.0686], ["C", 0.3333, 0.3333, 0.0686], ["C", 0.5, 0.6667, 0.0686], ["C", 0.5, 0.1667, 0.0686], ["C", 0.6667, 0.5, 0.0686], ["C", 0.8333, 0.8333, 0.0686], ["C", 0.6667, 1.0, 0.0686], ["C", 0.8333, 0.3333, 0.0686], ["C", 0.0, 0.6667, 0.0686], ["C", 0.0, 0.1667, 0.0686], ["Si", 0.1667, 0.5, 0.1099], ["Si", 0.3333, 0.8333, 0.1099], ["Si", 0.1667, 1.0, 0.1099], ["Si", 0.3333, 0.3333, 0.1099], ["Si", 0.5, 0.6667, 0.1099], ["Si", 0.5, 0.1667, 0.1099], ["Si", 0.6667, 0.5, 0.1099], ["Si", 0.8333, 0.8333, 0.1099], ["Si", 0.6667, 1.0, 0.1099], ["Si", 0.8333, 0.3333, 0.1099], ["Si", 0.0, 0.6667, 0.1099], ["Si", 0.0, 0.1667, 0.1099], ["C", 0.1667, 0.6667, 0.1237], ["C", 0.3333, 0.0, 0.1237], ["C", 0.1667, 0.1667, 0.1237], ["C", 0.3333, 0.5, 0.1237], ["C", 0.5, 0.8333, 0.1237], ["C", 0.5, 0.3333, 0.1237], ["C", 0.6667, 0.6667, 0.1237], ["C", 0.8333, 0.0, 0.1237], ["C", 0.6667, 0.1667, 0.1237], ["C", 0.8333, 0.5, 0.1237], ["C", 0.0, 0.8333, 0.1237], ["C", 0.0, 0.3333, 0.1237], ["Si", 0.1667, 0.6667, 0.1649], ["Si", 0.3333, 0.0, 0.1649], ["Si", 0.1667, 0.1667, 0.1649], ["Si", 0.3333, 0.5, 0.1649], ["Si", 0.5, 0.8333, 0.1649], ["Si", 0.5, 0.3333, 0.1649], ["Si", 0.6667, 0.6667, 0.1649], ["Si", 0.8333, 0.0, 0.1649], ["Si", 0.6667, 0.1667, 0.1649], ["Si", 0.8333, 0.5, 0.1649], ["Si", 0.0, 0.8333, 0.1649], ["Si", 0.0, 0.3333, 0.1649], ["C", 1.0, 0.5, 0.1785], ["C", 0.1667, 0.8333, 0.1785], ["C", 0.0, 0.0, 0.1785], ["C", 0.1667, 0.3333, 0.1785], ["C", 0.3333, 0.6667, 0.1785], ["C", 0.3333, 0.1667, 0.1785], ["C", 0.5, 0.5, 0.1785], ["C", 0.6667, 0.8333, 0.1785], ["C", 0.5, 1.0, 0.1785], ["C", 0.6667, 0.3333, 0.1785], ["C", 0.8333, 0.6667, 0.1785], ["C", 0.8333, 0.1667, 0.1785], ["Si", 1.0, 0.5, 0.2198], ["Si", 0.1667, 0.8333, 0.2198], ["Si", 0.0, 0.0, 0.2198], ["Si", 0.1667, 0.3333, 0.2198], ["Si", 0.3333, 0.6667, 0.2198], ["Si", 0.3333, 0.1667, 0.2198], ["Si", 0.5, 0.5, 0.2198], ["Si", 0.6667, 0.8333, 0.2198], ["Si", 0.5, 1.0, 0.2198], ["Si", 0.6667, 0.3333, 0.2198], ["Si", 0.8333, 0.6667, 0.2198], ["Si", 0.8333, 0.1667, 0.2198], ["C", 0.1667, 0.6667, 0.2336], ["C", 0.3333, 0.0, 0.2336], ["C", 0.1667, 0.1667, 0.2336], ["C", 0.3333, 0.5, 0.2336], ["C", 0.5, 0.8333, 0.2336], ["C", 0.5, 0.3333, 0.2336], ["C", 0.6667, 0.6667, 0.2336], ["C", 0.8333, 0.0, 0.2336], ["C", 0.6667, 0.1667, 0.2336], ["C", 0.8333, 0.5, 0.2336], ["C", 0.0, 0.8333, 0.2336], ["C", 0.0, 0.3333, 0.2336], ["H", 0.1667, 0.6667, 0.2569], ["H", 0.3333, 0.0, 0.2569], ["H", 0.1667, 0.1667, 0.2569], ["H", 0.3333, 0.5, 0.2569], ["H", 0.5, 0.8333, 0.2569], ["H", 0.5, 0.3333, 0.2569], ["H", 0.6667, 0.6667, 0.2569], ["H", 0.8333, 0.0, 0.2569], ["H", 0.6667, 0.1667, 0.2569], ["H", 0.8333, 0.5, 0.2569], ["H", 0.0, 0.8333, 0.2569], ["H", 0.0, 0.3333, 0.2569], ["O", 0.6674, 0.3337, 0.6318], ["O", 0.655, 0.2071, 0.749], ["O", 0.0348, 0.3416, 0.6903], ["Hf", 0.4605, 0.1095, 0.7234], ["O", 0.1305, 0.2171, 0.8817], ["O", 0.6193, 0.375, 0.8452], ["O", 0.1766, 0.241, 0.7401], ["Hf", 0.3232, 0.0192, 0.9392], ["O", 0.4654, 0.9371, 0.7396], ["Hf", 0.9306, 0.6378, 0.6629], ["O", 0.9246, 0.9164, 0.7325], ["O", 0.0053, 0.9991, 0.9629], ["Hf", 0.3262, 0.2696, 0.7686], ["Hf", 0.6184, 0.5185, 0.725], ["O", 0.0091, 0.5044, 0.9665], ["O", 0.7578, 0.6048, 0.7565], ["O", 0.5182, 0.3512, 0.7949], ["Hf", 0.881, 0.3548, 0.9393], ["O", 0.4533, 0.021, 0.8054], ["Hf", 0.3343, 0.8956, 0.7759], ["O", 0.1292, 0.8134, 0.7903], ["O", 0.4085, 0.1831, 0.6834], ["O", 0.4896, 0.3137, 0.735], ["Hf", 0.3496, 0.5687, 0.8158], ["O", 0.88, 0.6286, 0.808], ["Hf", 0.5451, 0.6673, 0.8799], ["O", 0.5049, 0.0049, 0.9638], ["O", 0.6808, 0.8546, 0.962], ["O", 0.6484, 0.8214, 0.6356], ["O", 0.5546, 0.1094, 0.8581], ["O", 0.8781, 0.1844, 0.7437], ["Hf", 0.8388, 0.8336, 0.936], ["O", 0.3492, 0.6829, 0.889], ["Hf", 0.9341, 0.7723, 0.7697], ["O", 0.2401, 0.6908, 0.7316], ["O", 0.3842, 0.4856, 0.9122], ["O", 0.6129, 0.8745, 0.8963], ["O", 0.5386, 0.4593, 0.6809], ["O", 0.0202, 0.9959, 0.6335], ["O", 0.469, 0.5633, 0.7359], ["O", 0.5419, 0.3358, 0.9045], ["O", 0.672, 0.8542, 0.7411], ["O", 0.5046, 0.4909, 0.9659], ["O", 0.6945, 0.3575, 0.9637], ["O", 0.8651, 0.3405, 0.8556], ["P", 0.7696, 0.1888, 0.7649], ["Hf", 0.3482, 0.3144, 0.8866], ["Hf", 0.6706, 0.5453, 0.8175], ["O", 0.3236, 0.167, 0.8572], ["O", 0.0262, 0.9043, 0.8435], ["O", 0.239, 0.1332, 0.9191], ["P", 0.7813, 0.871, 0.7171], ["O", 0.8705, 0.022, 0.919], ["Hf", 0.6507, 0.0022, 0.6624], ["O", 0.7105, 0.7256, 0.6993], ["O", 0.3188, 0.1715, 0.6329], ["O", 0.9627, 0.6303, 0.8697], ["O", 0.4237, 0.7528, 0.7806], ["O", 0.7073, 0.0534, 0.7848], ["O", 0.1493, 0.8253, 0.6345], ["O", 0.005, 0.1945, 0.8243], ["Hf", 0.1183, 0.1109, 0.8404], ["Hf", 0.1497, 0.4901, 0.6617], ["O", 0.8323, 0.8567, 0.7923], ["O", 0.2627, 0.8454, 0.8509], ["Hf", 0.6311, 0.481, 0.9375], ["O", 0.5121, 0.8032, 0.6881], ["O", 0.3306, 0.6591, 0.9619], ["O", 0.9982, 0.5096, 0.6349], ["O", 0.6293, 0.1423, 0.6887], ["Hf", 0.3284, 0.3162, 0.6644], ["O", 0.9879, 0.8211, 0.6804], ["P", 0.1597, 0.7498, 0.7131], ["O", 0.1096, 0.6448, 0.6859], ["P", 0.9771, 0.6471, 0.9025], ["O", 0.3282, 0.5025, 0.6802], ["O", 0.3791, 0.1767, 0.9671], ["O", 0.1868, 0.8597, 0.9641], ["O", 0.2754, 0.4034, 0.7916], ["O", 0.1507, 0.5559, 0.8224], ["O", 0.7244, 0.1971, 0.9129], ["Hf", 0.4553, 0.1877, 0.824], ["O", 0.5262, 0.7974, 0.8395], ["O", 0.8535, 0.3207, 0.7857], ["O", 0.8277, 0.1737, 0.9637], ["O", 0.7857, 0.4899, 0.6908], ["O", 0.975, 0.7823, 0.913], ["Hf", 0.4512, 0.7391, 0.7319], ["O", 0.3899, 0.4801, 0.8536], ["Hf", 0.6242, 0.3145, 0.672], ["Hf", 0.9764, 0.3577, 0.8212], ["O", 0.812, 0.6524, 0.6321], ["O", 0.807, 0.1392, 0.6355], ["O", 0.2491, 0.1396, 0.8052], ["O", 0.6757, 0.663, 0.9145], ["O", 0.3165, 0.0602, 0.7556], ["O", 0.5046, 0.9947, 0.6346], ["O", 0.0525, 0.3632, 0.9188], ["Hf", 0.688, 0.293, 0.8766], ["O", 0.6835, 0.6582, 0.853], ["O", 0.0395, 0.7374, 0.7324], ["O", 0.4414, 0.9725, 0.9111], ["O", 0.4776, 0.4899, 0.632], ["O", 0.258, 0.9047, 0.7007], ["Hf", 0.5292, 0.6484, 0.664], ["O", 0.164, 0.3139, 0.9632], ["O", 0.5571, 0.6306, 0.7996], ["O", 0.3322, 0.6498, 0.6351], ["O", 0.1078, 0.6451, 0.9146], ["O", 0.1715, 0.342, 0.6347], ["O", 0.8364, 0.5012, 0.9139], ["Hf", 0.0676, 0.7512, 0.8337], ["Hf", 0.0177, 0.181, 0.7137], ["Hf", 0.6465, 0.8496, 0.7987], ["O", 0.8134, 0.6656, 0.9641], ["Hf", 0.6428, 0.999, 0.9309], ["O", 0.1477, 0.1532, 0.6827], ["Hf", 0.0745, 0.1776, 0.9277], ["Hf", 0.2473, 0.5625, 0.9239], ["O", 0.8115, 0.9942, 0.6951], ["Hf", 0.4422, 0.8909, 0.8695], ["Hf", 0.1547, 0.9822, 0.6624]]}, "definitions": "The barrier for holes is the channel's valence edge less the insulator's, and that for electrons is the insulator's conduction edge less the channel's. By our own rule, the glass's valence edge passes over one filled level for every 20 anions, which in oxides usually puts it 0.2 to 0.7 eV under the highest, and with nitrogen can put it further. Its conduction edge passes over up to as many empty levels that are spread over fewer than ten atoms.", "run_times": ["r²SCAN and HSE06 on the channel's crystal (8 atoms): 8 s on 16 vCPUs (Intel Xeon).", "melt, quench and vibrations of the glass with PET-MAD, 6 runs (110 atoms): 2,249 to 2,726 s each on 4 vCPUs (AMD EPYC).", "r²SCAN relaxation of the glass in the DFT code, 6 runs (110 atoms): 255 to 842 s each on 16 vCPUs (AMD EPYC).", "levels of the glass in the DFT code, once with HSE06 and twice with dielectric-dependent PBE0, 6 runs (110 atoms): 584 to 987 s each on 16 vCPUs (AMD EPYC, Intel Xeon).", "melt and quench of the insulator on the channel with PET-MAD, 10 runs (290 atoms): 772 to 2,811 s each on 16 vCPUs (AMD EPYC, Intel Xeon).", "r²SCAN relaxation of the stack in the DFT code, 10 runs (386 atoms): 265 to 628 s each on 16 vCPUs (AMD EPYC, Intel Xeon)."]}